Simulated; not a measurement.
{"formula": "ZnAlON", "space_group": "Pmc2_1", "property": "point defect", "of": {"defect": "Si on Al's site"}, "method": {"name": "r²SCAN supercell at one k-point, searched from several starting structures in PBEsol, relaxed in VASP, given its energies by single points in our DFT code, corrected for its size, and set against HSE06's band edges", "program": "VASP 6.6.1 for the supercells' structures, with our DFT code for their energies, our DFT code for the band edges and the permittivity, and pydefect 0.10.1 for the correction", "known_error": "Twenty donors' levels were 0.15 eV from measured ones on average, but the seven deeper than 0.1 eV were 0.4 off and the worst 1.4; formation energies were 0.5 eV off for Schottky and Frenkel pairs, nearly all in halides, and a like calculation of neutral oxygen vacancies was 0.8 eV off. All those tests but the oxygen vacancies' had VASP's energies for the supercells, and not our DFT code's. The cells weren't relaxed again in our DFT code, which would usually change the energies only slightly."}, "notes": ["Charges from +1 to −1 were calculated, in a supercell of 64 atoms whose images lie 9.8 Å apart. There, at one mean-value k-point, away from Γ, VASP relaxed eleven defect structures with PBEsol, and then, with r²SCAN, the best at each charge that the defect held. A relaxation stops, often at its first step in the second functional, once it is predicted to gain under 4 meV more in the first or 8 meV in the second, and that gain is counted. One that runs out of steps may have up to 50 meV left. The size correction (after Kumagai and Oba) uses a static permittivity of 8.4 to 10.0 by axis.", "The remaining notes are on the crystal's structure and ground state.", "The gap of an oxide of Zn, Cd, In or tetravalent Sn in r²SCAN is often half the real one."], "caution": "Some of these results are doubtful; see the notes after them.", "structure": {"cell": {"a": 3.146, "b": 5.514, "c": 5.084}, "sites": [["Zn", "2a", 0, 0.1504, 0], ["Al", "2b", 0.5, 0.3352, 0.4872], ["O", "2b", 0.5, 0.3609, 0.8456], ["N", "2a", 0, 0.1899, 0.3849]], "relaxed_in": "r²SCAN", "starting_structure": "a calculated one from the Open Quantum Materials Database"}, "values": {"host_band_gap_eV": 3.44, "stable_charges": [1, 0], "transition_levels": [{"charges": "+1/0", "above_valence_band_eV": 3.4, "below_conduction_band_eV": 0.05, "kind": "shallow donor"}], "formation_energy_with_fermi_level_at_valence_band_top_eV": {"+1": -1.21, "0": 2.18}, "formation_energy_with_fermi_level_in_mid_gap_eV": 0.51, "growth_for_these_energies": {"chemical_potentials_from_elements_at_0_K_eV": {"Si": -3.55, "Al": -3.1}, "in_equilibrium_with": ["elemental Zn", "solid AlN from the Materials Project", "solid ZnAl₂O₄ from the Materials Project", "solid ZnSiN₂ from the Materials Project"]}}, "ground_state": {"method": "r²SCAN", "program": "our DFT code", "energy_above_hull_meV_per_atom": 0, "magnetic_order": "none"}, "notes_on_the_results": {"notes": ["Aligned by the mean electrostatic potential, HSE06's valence-band top lies 0.74 eV below r²SCAN's, and its conduction-band bottom 0.20 eV above r²SCAN's, whose gap is 2.50 eV with the supercell's settings. Unless it is said below, a deep level stays put while those edges move, so its depth changes by that edge's shift.", "The formation energies and levels are from single points in our DFT code with r²SCAN, at the same k-point, on the structures that VASP relaxed: the perfect cell's and the defect's at charges of +1 and −1. The elements' energies are our DFT code's too, as the chemical potentials are. The structures, the spins, the orbitals that decide which states count and the band masses are VASP's. So are r²SCAN's own gap and band edges above.", "The level (+1/0) is shallow: no deeper state of its electron was found by a search that began in PBEsol, and a hydrogen-like model with a calculated band mass of 0.28 free-electron masses binds it by roughly 0.047 eV.", "At a charge of +1, it has 2 O at 1.70 Å and 2 N at 1.72 Å, where Al had 2 O at 1.83 Å and 2 N at 1.84 Å.", "By these energies the crystal can't form from N₂ and O₂ at 1000 K and 1 bar (−1.03 eV for N and −1.10 eV for O), so the growth that needs the least of those gases is taken, whether or not it is the best.", "At a charge of −1 the extra electrons spread widely from each of the search's usual starting structures that settled in PBEsol, whose conduction band lies too low. So four distorted starting structures were relaxed again at a k-point where that band lies 0.81 eV higher. The lowest structure that kept those electrons localised was relaxed in r²SCAN at the usual k-point, and kept them there too.", "With the Fermi level at the valence-band top, the formation energy is 7.60 eV at a charge of −1. By these runs that charge is never stable, and in a larger cell the defect may not keep it.", "With the Fermi level less than 1.21 eV above the valence-band top its energy is below zero, so it would form until it had pushed the Fermi level back.", "Only the nearest neighbours are listed, so longer bonds may be left out. HSE06 often makes so wide a gap too narrow, by a few tenths of an eV or, in the widest, by over 2 eV, so levels may lie further from one edge or both than is given, and one just inside the true gap may be missed. The edges' error also passes into the formation energies of charged states, and of those with a shallow or localised carrier."]}, "run_times": {"this_property": ["Our DFT code, r²SCAN single point (8 atoms, 108 k-points): 6 s on 4 vCPUs (AMD EPYC).", "Our DFT code, HSE06 single point with band energies (8 atoms, 108 k-points, bands at 4 k-points): 34 s on 16 vCPUs (AMD EPYC).", "Our DFT code, r²SCAN single point with band energies (8 atoms, 250 k-points, bands at 4 k-points): 9 s on 4 vCPUs (AMD EPYC).", "Our DFT code, r²SCAN DFPT Γ-point phonons, permittivity and Born charges with their ground state (8 atoms, 168 k-points, further k-points of its own for the field's response): 18 s on 16 vCPUs (AMD EPYC).", "pydefect, finite-size charge corrections, 11 runs: 2 to 3 s each on 4 vCPUs (AMD EPYC), summing to 28 s.", "Our DFT code, r²SCAN single point, 3 runs (64 atoms, 1 k-point): from 25 s to 29 s (charged cell) on 4 vCPUs (Intel Xeon), summing to 81 s.", "Its runs, timed or not, include those on the perfect crystal, and any on an element, but not those behind its hull of competing phases."]}}